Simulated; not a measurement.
{"formula": "Sr8Pt2In", "space_group": "C2/m", "property": "orbital make-up of the electronic states", "method": {"name": "r²SCAN, with Löwdin's projections of the states", "program": "our DFT code", "known_error": "In our tests on 61 crystals, our DFT code and VASP agreed within 0.05 eV on a centre and 1 point on a share nine times in ten, but another choice of orbitals often changes a share by 10 to 60% of itself, and typically moves a centre by 0.1 eV, or by 0.3 for an early metal's d and 0.7 for a metal's p."}, "notes": ["Our DFT code projects the states on free atoms' orbitals, made orthogonal by Löwdin's method, and our own script averages over energy, so counts and shares are approximate.", "A shell's centre is the mean energy of the middle 80% of its filled states, over all its element's atoms, and its marks are the means around their 10% and 90% points. Its count includes its share of the bonds, so a formally empty shell has one too.", "Energies are from the Fermi level, and states are counted down to −12 eV, or −17 for In 5s and In 5p. A shell may have gaps between its marks, so its centre is a mean and needn't be a level. Weight in a distant band can pull a mark far out, and the centre too.", "Densities of states are of both spins, and are converged to about 5%, except beside narrow peaks and in dips. Those at the Fermi level are averaged over about 0.1 eV, so beside a steep edge they take in its tail.", "The rest of the states lies in shells that aren't named, such as most elements' outer s, or in no orbital, as between the atoms. Most metals' empty p shells aren't projected on, so their neighbours' counts and shares take in part of that weight.", "The empty d shell of Sr is projected on for the shares, and not for the counts.", "The d shell of Sr is wide enough to take in part of the neighbours' states, so its weight at the Fermi level can be too high.", "These states are calculated without spin–orbit coupling, which would split In 5p and Pt 5d."], "structure": {"cell": {"a": 9.785, "b": 14.255, "c": 6.092, "beta": 102.79}, "sites": [["Sr", "4g", 0, 0.2464, 0], ["Sr", "4i", 0.3767, 0, 0.2069], ["Sr", "8j", 0.193, 0.1344, 0.5816], ["Pt", "4h", 0, 0.3139, 0.5], ["In", "2a", 0, 0, 0]], "relaxed_in": "r²SCAN", "starting_structure": "a calculated one from the Alexandria database"}, "values": {"filled_shells": {"Pt 5d": {"electrons_per_atom": 9.5, "centre_eV": -2.86, "lower_mark_eV": -3.0, "upper_mark_eV": -2.7}, "In 5s": {"electrons_per_atom": 1.7, "centre_eV": -4.99, "lower_mark_eV": -5.3, "upper_mark_eV": -2.7}, "In 5p": {"electrons_per_atom": 3.5, "centre_eV": -0.96, "lower_mark_eV": -1.8, "upper_mark_eV": -0.1}}, "states_at_the_fermi_level_per_eV_per_atom": 0.81, "mean_states_per_eV_per_atom_in_ranges_from_the_fermi_level": {"−1.5 to 0 eV": 0.57, "−0.3 to 0 eV": 0.83, "0 to 0.3 eV": 0.69, "0 to 1.5 eV": 0.95}, "shares_at_the_fermi_level_percent": {"Sr 4d": 62, "In 5p": 16, "Pt 5d": 2, "the rest": 19}, "states_at_the_fermi_level_per_eV_per_atom_of_its_element": {"Sr 4d": 0.69, "Pt 5d": 0.096, "In 5s": 0.031, "In 5p": 1.47}}, "ground_state": {"method": "r²SCAN", "program": "our DFT code", "energy_above_hull_meV_per_atom": 87, "magnetic_order": "none"}, "notes_on_the_results": {"notes": ["Within 1.5 eV of the Fermi level the density of states, per eV and atom and averaged over about 0.1 eV, is highest (1.27) at +1.35 eV. Within 1.5 eV of the Fermi level it is lowest (0.35) at −1.10 eV."]}, "run_times": {"this_property": ["Our DFT code, r²SCAN single point with density of states, 2 runs (11 atoms, 150 k-points, 891-point k-mesh for the density of states): 64 to 67 s each on 16 vCPUs (AMD EPYC).", "Of these, the runs added for the analysis of the shells (methods run: r²SCAN) used 18 vCPU-minutes.", "Of these, the runs added for the analysis of the Fermi level (methods run: r²SCAN) used 17 vCPU-minutes.", "A calculation may also rest on runs that weren't added for it."]}}